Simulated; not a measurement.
{"formula": "Sr2CuWO6", "space_group": "C2/m", "property": "band gap", "method": {"name": "HSE06, without phonons or spin–orbit coupling, but for the values that name the coupling", "program": "dft", "known_error": "In our tests on nine magnetic oxides of copper, HSE06's gap was always wider than the measured one, by 1.4 eV on average."}, "notes": ["Whether the gap is direct is judged in the zone of the magnetic cell, which is twice as large as the crystal's primitive cell and folds its bands.", "Excitations within a partly filled d shell can absorb light far below this gap.", "That is with the moments along c, and is only an estimate, since a magnet's band edges may be other states in the two methods.", "The remaining notes are on the crystal's structure and ground state.", "r²SCAN can choose the wrong magnetic order, or give one to a crystal that really has none."], "values": {"band_gap_eV": 3.85, "gap_type": "indirect", "least_direct_gap_eV": 3.89, "band_gap_with_spin_orbit_eV": 3.84, "sizes_of_the_largest_moments_within_atomic_spheres_μB": {"Cu": 0.78}}, "measured": ["Measured on Sr2CuWO6 (I4/m): ordered moment 0.57 μB (for Cu, 3 K, high-flux neutron powder diffraction).", "Measured on Sr2CuWO6 (I4/m): ordered moment 0.57 μB (for Cu, at 3 K, by neutron diffraction, on a powder)."], "structure": {"cell": {"a": 10.057, "b": 5.43, "c": 5.466, "beta": 122.98}, "sites": [["Sr", "4i", 0.2503, 0, 0.7395], ["Cu", "2a", 0, 0, 0], ["W", "2d", 0, 0.5, 0.5], ["O", "4i", 0.2774, 0, 0.2181], ["O", "8j", 0.0315, 0.2517, 0.2853]], "relaxed_in": "r²SCAN", "starting_structure": "a calculated one from the Alexandria database"}, "ground_state": {"method": "r²SCAN", "program": "dft", "energy_above_hull_meV_per_atom": 27, "band_gap_eV": 1.25, "band_gap_with_spin_orbit_eV": 1.24, "magnetic_order": "antiferromagnetic"}, "notes_on_the_results": {"notes": ["The gap with spin–orbit coupling is HSE06's, less the 0.01 eV that the coupling takes from the gap in r²SCAN on this structure."]}, "run_times": {"this_property": ["HSE06 single point with band energies (20 atoms, 30 k-points, bands at 8 k-points, spin-polarised): 81 s on 16 vCPUs (Intel Xeon)."]}}